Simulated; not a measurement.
{"formula": "GeSb2Te4", "space_group": "R-3m", "property": "point defect", "of": {"defect": "Te vacancy", "site": ["Te", "6c", 0, 0, 0.1302]}, "method": {"name": "r²SCAN+rVV10 supercell at one k-point, searched from several starting structures in PBEsol, corrected for its size, and set against HSE06's band edges, with the energies of the states that are stable or nearly so from a larger supercell of 112 atoms", "program": "VASP 6.6.1, with our DFT code for the band edges and the permittivity, and pydefect 0.10.1 for the correction", "known_error": "Seven anion vacancies' levels were 0.6 eV from measured ones on average; formation energies were 0.5 eV off for Schottky and Frenkel pairs, nearly all in halides, and a like calculation of neutral oxygen vacancies was 0.8 eV off; those tests had no larger supercell."}, "notes": ["The remaining notes are on the crystal's structure and ground state.", "Without spin–orbit coupling, a narrow gap in r²SCAN+rVV10 of a compound of Sb, Te, Hg or Tl can be too wide as well as too narrow.", "With spin–orbit coupling a gap in r²SCAN+rVV10 is usually too narrow, so it needn't be nearer the real one than the gap without."], "caution": "Some of these results are doubtful; see the notes after them.", "structure": {"cell": {"a": 4.26, "c": 41.382}, "sites": [["Ge", "3a", 0, 0, 0], ["Sb", "6c", 0, 0, 0.4224], ["Te", "6c", 0, 0, 0.1302], ["Te", "6c", 0, 0, 0.2928]], "relaxed_in": "r²SCAN+rVV10", "starting_structure": "a calculated one from the Alexandria database"}, "values": {"host_band_gap_eV": 0.53, "stable_charges": [2, 0], "further_charges_may_be_stable": true, "transition_levels": [{"charges": "+2/0", "above_valence_band_eV": 0.09, "below_conduction_band_eV": 0.43}], "formation_energy_with_fermi_level_at_valence_band_top_eV": {"+2": 1.38, "+1": 1.55, "0": 1.57}, "formation_energy_with_fermi_level_in_mid_gap_eV": 1.57, "growth_for_these_energies": {"favours_the_defect": "most", "chemical_potentials_from_elements_at_0_K_eV": {"Te": -0.14}, "in_equilibrium_with": ["the phases into which the crystal would decompose, in its place", "elemental Ge", "solid GeSb₆Te₁₀ (structure by analogy)"]}}, "ground_state": {"method": "r²SCAN+rVV10", "program": "our DFT code", "energy_above_hull_meV_per_atom": 8, "magnetic_order": "none"}, "notes_on_the_results": {"notes": ["Charges from +2 to 0 were calculated, in a supercell of 49 atoms whose images lie 11.3 Å apart. There, at one mean-value k-point, away from Γ, VASP relaxed 14 defect structures with PBEsol, and then, with r²SCAN+rVV10, the best at each charge that the defect held. A relaxation stops, often at its first step in the second functional, once it is predicted to gain under 4 meV more in the first or 8 meV in the second, and that gain is counted. One that runs out of steps may have up to 50 meV left. The size correction (after Kumagai and Oba) uses a static permittivity taken as 42 to over 200 by axis. In our DFT code's perturbation theory with r²SCAN a polar vibration is too near zero in frequency to fix the permittivity, and that vibration is taken as real and very soft. That functional gives this crystal a direct gap of only 0.37 eV, so the permittivity is a rough one, from a coarse k-mesh that avoids the points of high symmetry. Each of two sites of Te had its own search through the charges. The numbers here are for the site Te1, on which the defect costs least in r²SCAN+rVV10, to within 0.1 eV, in mid-gap.", "Aligned by the mean electrostatic potential, HSE06's valence-band top lies 0.11 eV below r²SCAN+rVV10's, and its conduction-band bottom 0.09 eV above r²SCAN+rVV10's, whose gap is 0.33 eV with the supercell's settings. Spin–orbit coupling is left out, and may narrow that gap by up to a few tenths of an eV. Unless it is said below, a deep level stays put while those edges move, so its depth changes by that edge's shift.", "With r²SCAN+rVV10, VASP also relaxed the states that are stable or nearly so in a larger supercell, of 112 atoms whose images lie 16.9 Å apart, and corrected them likewise. That changed their energies by +0.23 eV at +2, +0.10 eV at +1 and −0.07 eV at 0. The results include those changes, while the structures, the relaxation that follows a capture and any other state's energy are the first cell's. Counting from the valence-band top, the first cell alone gave (+2/0) at 0.24 eV. A still larger cell might move (+2/0) by up to as much again, either way.", "The level (+2/0) takes more than one electron at once, but there the charge +1 lies 0.08 eV higher, so near that a negative U isn't shown.", "At a charge of +2, its 3 nearest Sb (at first 2.99 Å away) move about 0.2 Å outwards. At a charge of 0, its 3 nearest Sb (at first 2.99 Å away) move about 0.1 Å inwards.", "These energies put the crystal 8 meV per atom above its competing phases of other formulas, which is within the functional's error, so it is taken as level with them, which narrows the chemical potentials' range or fixes them.", "At a charge of +2 the defect can capture an electron from the conduction-band bottom, which frees 0.35 eV. Its luminescence isn't settled, since with the atoms held the charge of +1 didn't stay on the defect, so these numbers are only for information. The atoms then move, by 4.1 amu^½ Å in mass-weighted distance, and give 0.18 eV to phonons, so the emission peaks at 0.17 eV. By the forces that set off that motion, the phonons' mean energy is 11 meV, and so the Huang–Rhys factor is 17. That makes the band 0.11 eV wide at half its height in the cold, and 0.23 eV at 300 K. The two states' parabolas cross 0.04 eV up, which is the classical barrier to capture without light. Any error in HSE06's gap passes into these energies. This capture is at the level (+2/+1), 0.17 eV above the valence-band top and 0.35 eV below the conduction-band bottom. That isn't among the levels above, since the state at a charge of +1 misses being stable by 0.08 eV where it comes nearest. In that state, with one unpaired electron, its 3 nearest Sb (at first 2.99 Å away) move by up to 0.1 Å outwards and 0.1 Å inwards.", "No run was made at a negative charge, since the search stops where PBEsol shows no level of the defect's own for more electrons, so such a state isn't ruled out. That near the valence-band top, and at so high a charge, (+2/0) may not lie in the gap at all, given the error of the correction for the cell's size. Not every starting structure settled in the search for a distortion that traps an electron at a charge of +2, so a lower state at a charge of +1 may have been missed.", "The levels on the other site are only for information, and are from r²SCAN+rVV10's energies in the first supercell, counted from HSE06's valence-band top. On Te2 it costs 0.19 eV more in mid-gap, and has (+2/0) at 0.25 eV.", "The level (+2/0) lies inside r²SCAN's own valence band, and would leave the gap if it moved with that edge to HSE06's. An element's sites are numbered in the order in which the structure lists them."]}, "run_times": {"this_property": ["Our DFT code, r²SCAN single point, 2 runs (7 atoms): 3 s (49 k-points) and 5 s (196 k-points) on 4 vCPUs (AMD EPYC).", "Our DFT code, r²SCAN single point with band energies, 4 runs (7 atoms): from 4 s (100 k-points, bands at 4 k-points) to 9 s (121 k-points, bands at 89 k-points) on 4 vCPUs (AMD EPYC), summing to 25 s.", "Our DFT code, HSE06 single point with band energies (7 atoms, 100 k-points, bands at 9 k-points): 2.1 min on 16 vCPUs (AMD EPYC).", "Our DFT code, r²SCAN DFPT permittivity and Born charges with their ground state (7 atoms, 49 k-points): 3.5 min on 4 vCPUs (AMD EPYC).", "Our DFT code, r²SCAN DFPT Γ-point phonons with their ground state (7 atoms, 49 k-points): 3.6 min on 16 vCPUs (AMD EPYC).", "pydefect, finite-size charge corrections, 16 runs: 2 to 4 s each on 4 vCPUs (AMD EPYC), summing to 47 s.", "Its runs, timed or not, include those on the perfect crystal, and any on an element, but not those behind its hull of competing phases."]}}